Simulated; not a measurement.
{"formula": "Li2MoO3(TeO3)", "space_group": "P2_1/c", "property": "elastic stiffness", "method": {"name": "r²SCAN, from the stresses under strains of about 1% with the atoms relaxed, at 0 K", "program": "dft", "known_error": "In our tests of r²SCAN on semiconductors and insulators without moments, the bulk modulus was typically 6% from the measured one (167 crystals), and the shear modulus 4%, mostly too high (57)."}, "notes": ["The constants are the independent ones, in Voigt's notation, with x along a and y in the plane of a and b.", "The first three moduli are a polycrystal's, as Hill's means of Reuss's and Voigt's bounds, and they give the sound speeds and the Debye temperature. The hydrostatic bulk modulus is a single crystal's, in the limit of zero pressure. The minimum conductivity is Cahill's estimate of what vibrations alone would carry in the same solid fully disordered, at high temperature, and isn't the crystal's.", "An elastically stable crystal can still have unstable vibrations.", "The values leave out spin–orbit coupling.", "The remaining notes are on the crystal's structure and ground state.", "In a wide-gap oxide of Ti, V, Nb, Ta, Mo or W, the gap in r²SCAN is typically 0 to 15% below the measured edge of absorption, by our tests."], "values": {"bulk_modulus_GPa": 54.4, "shear_modulus_GPa": 31.4, "young_modulus_GPa": 79.0, "poisson_ratio": 0.26, "elastically_stable": true, "elastic_constants_GPa": {"C11": 132, "C12": 35.8, "C13": 30.1, "C22": 67.5, "C23": 41.7, "C33": 86.5, "C44": 39.6, "C55": 33.8, "C66": 33.9, "C15": -6.8, "C25": -0.7, "C35": 1.7, "C46": -0.4}, "density_g_per_cm3": 4.53, "hydrostatic_bulk_modulus_GPa": 53.2, "bulk_modulus_bounds_GPa": [53.2, 55.6], "shear_modulus_bounds_GPa": [29.5, 33.3], "universal_anisotropy_index": 0.69, "bulk_over_shear_modulus": 1.73, "young_moduli_along_x_y_z_GPa": [110, 43.7, 60.0], "linear_compressibilities_along_x_y_z_per_TPa": [3.8, 9.24, 5.77], "longitudinal_sound_speed_km_per_s": 4.61, "transverse_sound_speed_km_per_s": 2.63, "mean_sound_speed_km_per_s": 2.93, "debye_temperature_K": 378, "minimum_lattice_thermal_conductivity_W_per_m_K": 1.0}, "measured": ["Measured: density 4.548 g/cm³ (X-ray density, X-ray structure determination)."], "structure": {"cell": {"a": 5.378, "b": 13.071, "c": 8.437, "beta": 124.49}, "sites": [["Li", "4e", 0.0335, 0.0685, 0.2348], ["Li", "4e", 0.2606, 0.1458, 0.0169], ["Mo", "4e", 0.4736, 0.0892, 0.7545], ["Te", "4e", 0.1845, 0.7081, 0.9351], ["O", "4e", 0.1661, 0.055, 0.7675], ["O", "4e", 0.1943, 0.691, 0.71], ["O", "4e", 0.2179, 0.2495, 0.6908], ["O", "4e", 0.3025, 0.0209, 0.1627], ["O", "4e", 0.3107, 0.091, 0.5078], ["O", "4e", 0.3329, 0.6553, 0.4652]], "relaxed_in": "r²SCAN", "starting_structure": "a measured one from the Crystallography Open Database"}, "ground_state": {"method": "r²SCAN", "program": "dft", "energy_above_hull_meV_per_atom": 10, "magnetic_order": "none"}, "run_times": {"this_property": ["r²SCAN relaxation in a fixed cell for the elastic constants, 9 runs (40 atoms, 48 k-points): from 26 s (4 steps) to 93 s (10 steps) on 16 vCPUs (AMD EPYC), summing to 8.8 min."]}}